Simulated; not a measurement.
{"material": "amorphous La₆₀Ti₂₅Zr₁₀Si₅ oxide", "nominal_atomic_percent": {"La": 22.22, "O": 62.96, "Si": 1.85, "Ti": 9.26, "Zr": 3.7}, "how_its_cells_were_made": "The learned potential PET-MAD-S 1.6 cooled 6 melts of about 99 atoms (starting temperature 3900 to 4400 K) at 85 to 96 K/ps, with its pressure corrected to DFT's, to 45% of their starting temperature, and then to 300 K in a few ps. VASP, in r²SCAN+rVV10 without spin, then relaxed each glass's atoms and volume at 0 K. Springs kept the hot anions from pairing. So fast a quench leaves more disorder than a real glass has, and the composition may really crystallise or unmix.", "cell": "Number 1 of 6. One cell's values scatter about the glass's.", "atoms_in_the_cell": {"La": 22, "O": 63, "Si": 2, "Ti": 9, "Zr": 4}, "structure": {"method": "A learned potential's quench, last relaxed in r²SCAN+rVV10 by our DFT code.", "cubic_cell_side_angstrom": 11.434, "positions_angstrom": {"La": [[10.75, 0.14, 9.77], [7.47, 9.11, 3.99], [0.21, 2.86, 7.18], [8.12, 5.76, 1.4], [6.94, 3.53, 9.71], [2.0, 5.36, 0.24], [1.78, 8.13, 9.01], [4.21, 11.03, 3.92], [1.72, 11.05, 6.59], [4.75, 2.24, 6.79], [10.28, 2.69, 0.72], [6.37, 5.45, 5.35], [7.07, 0.62, 0.99], [9.54, 10.38, 6.62], [4.05, 11.09, 9.27], [10.67, 11.32, 2.92], [10.81, 7.01, 6.4], [10.9, 4.67, 3.5], [8.18, 2.03, 4.27], [8.06, 8.39, 9.89], [4.74, 6.82, 2.38], [1.82, 10.54, 0.71]], "O": [[2.69, 1.01, 10.86], [7.8, 0.7, 7.09], [0.3, 2.42, 9.88], [0.6, 6.34, 10.05], [6.09, 1.43, 3.01], [9.57, 3.11, 5.91], [8.93, 1.19, 2.09], [0.29, 8.94, 2.59], [6.11, 10.09, 2.23], [3.57, 6.48, 9.41], [9.26, 7.0, 11.23], [11.21, 0.23, 0.65], [9.99, 6.72, 2.59], [4.86, 4.15, 8.56], [3.56, 9.21, 7.68], [9.6, 7.22, 8.57], [7.72, 8.81, 6.51], [4.04, 0.11, 6.31], [5.22, 9.2, 5.25], [3.71, 4.44, 6.22], [3.6, 9.28, 10.83], [2.06, 4.09, 8.56], [1.93, 4.02, 3.6], [0.79, 6.81, 4.28], [6.24, 10.21, 8.82], [6.67, 5.67, 10.69], [5.75, 1.37, 8.89], [2.38, 9.35, 4.71], [3.73, 2.04, 4.49], [8.94, 11.26, 4.56], [4.83, 0.01, 0.29], [11.12, 0.54, 7.47], [6.12, 7.59, 8.94], [5.1, 6.98, 6.6], [8.23, 1.29, 10.19], [0.46, 4.8, 5.85], [5.86, 2.56, 0.26], [3.2, 3.42, 10.9], [8.85, 3.93, 2.62], [6.9, 6.92, 3.4], [8.89, 10.4, 8.97], [8.86, 5.62, 5.75], [3.58, 9.35, 2.12], [3.35, 6.87, 4.28], [1.22, 1.62, 5.34], [3.6, 2.38, 2.03], [1.96, 0.31, 2.95], [2.23, 7.06, 1.87], [6.15, 3.07, 5.02], [1.15, 10.18, 9.89], [7.44, 4.1, 7.34], [10.0, 4.58, 8.03], [4.31, 5.9, 0.43], [9.05, 4.27, 10.86], [2.28, 6.68, 6.89], [9.97, 8.5, 4.6], [0.35, 9.06, 7.11], [0.1, 4.49, 1.16], [2.53, 1.43, 8.21], [9.18, 9.29, 2.26], [5.14, 4.69, 3.26], [5.9, 8.1, 0.29], [11.43, 2.23, 3.0]], "Si": [[10.23, 8.26, 2.98], [8.93, 4.35, 6.79]], "Ti": [[4.98, 2.86, 3.46], [5.23, 6.72, 10.47], [7.37, 0.34, 8.74], [2.1, 2.46, 9.69], [1.78, 7.97, 3.34], [4.84, 9.61, 0.82], [4.11, 2.06, 0.38], [3.49, 5.15, 8.07], [1.76, 2.05, 3.64]], "Zr": [[5.94, 8.79, 7.3], [3.48, 8.1, 5.94], [2.27, 5.26, 5.11], [10.13, 5.78, 9.89]]}}, "density": {"method": "The volume that VASP's r²SCAN+rVV10 gave after the learned potential's quench.", "known_error": "It was 4% from the measured density (root mean square) in 45 oxide glasses and dense films.", "g_per_cm3": 5.46}, "thermal_conductivity": {"method": "Calculated by the harmonic theory of Allen and Feldman, in r²SCAN+rVV10 without spin, by our plane-wave PAW DFT code. That relaxed the cell's atoms again at its volume, to 0.003 eV/Å, and found its force constants by perturbation theory, at 500 eV and Γ. They were interpolated to 4×4×4 wavevectors, with the long-ranged forces of the Born charges. A mode's diffusivity sums its couplings to the others by the heat flux, and we gave that sum's delta function a Gaussian's standard deviation of 0.96 meV, which is four spacings of the lower half of the modes. The modes have Bose–Einstein statistics, and the structure is frozen at every temperature. Anharmonicity, the long free paths of sound waves, any electrons' heat and a film's interfaces are left out.", "known_error": "It usually reads low, and it failed its check on films. For about 55 bulk oxide glasses at room temperature, it gave a median 0.8 of the measured value, and 0.65 to 1.1 for eight in ten. About a quarter of those were measured as diffusivities, which we multiplied by our own heat capacities. For 19 oxide and nitride films the median was 0.8 too, but that range was 0.5 to 1.6, and it predicted the changes between one laboratory's films no better than assuming none. In–Zn and In–Ga–Zn oxides read 0.45 to 0.75, and no oxide of Hf or Zr could be checked. Other temperatures are nearly unchecked, and the cold values can be much lower still, as Si₃N₄'s was at 100 K.", "at_300_k_w_per_m_k": 0.756, "along_x_y_and_z_at_300_k_w_per_m_k": [0.739, 0.76, 0.77], "by_temperature_w_per_m_k": {"100 K": 0.412, "150 K": 0.549, "200 K": 0.645, "250 K": 0.711, "300 K": 0.756, "400 K": 0.811, "500 K": 0.841, "600 K": 0.859}}, "dielectric_response": {"method": "Perturbation theory in r²SCAN+rVV10 by our DFT code, on a shifted 2×2×2 mesh, with the ions' part from the harmonic modes at Γ. One soft mode can dominate that part in a cell.", "known_error": "These weren't themselves checked against measurements. In 356 oxide cells both constants were a median 2% above those of a method in VASP, whose static constant erred by about 25% against measured oxides. That one was 1.6 to 1.8 times too high for five of nine films with much La or Zr, and only 0.4 to 0.6 of the four highest measured constants, those of Nb₂O₅, SrTa₂O₆, LaLuO₃ and a bismuth borate.", "electronic_dielectric_constant": 4.28, "static_dielectric_constant": 22.4, "mean_born_charges_e": {"La": 4.21, "O": -2.51, "Si": 3.2, "Ti": 4.44, "Zr": 4.78}}, "run_times": ["r²SCAN+rVV10 relaxation, perturbation theory with a field and Allen–Feldman sums in our DFT code (100 atoms): 616 s on 16 vCPUs (AMD EPYC)."]}